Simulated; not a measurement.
{"material": "amorphous SiO₂/largely crystalline HfO₂ with an oxide layer of 50% Ba and 50% Bi", "family": "dipole layers between amorphous silica and largely crystalline hafnia", "design": {"dopant": "Ba", "codopant": "Bi", "share": 50}, "added_cations_1e14_per_cm2": {"Ba": 3.63, "Bi": 3.63}, "method": "Learned potentials made this structure. NEP89 quenched the two films, and PET-MAD relaxed them, and then, with every mass set to 25 u, melted the middle of the stack at 5000 K, held it at 3200 K for 4.5 ps, cooled it to 1400 K in 9 ps and then to 100 K, and relaxed it. r²SCAN at 500 eV (PAW, Γ point, dipole correction) then relaxed it for up to 12 steps, towards 0.12 eV/Å. Atoms tagged 0 stayed where the potentials put them, and those tagged 2 moved as one body. The undoped stacks' and crystalline oxides' values were calculated beforehand in the DFT code, with the same PAW files. A threshold shift is the vacuum step of a blank, which is the same stack with a layer of HfO₂, less this stack's.", "check_against_measurements": "This method missed its check: for six elements, differences between mean shifts were 0.32 V off, where 0.25 was allowed and predicting no change gives 0.44. That supports a large change's direction, and not its size. The other quantities are unchecked. No measured shift was compared for Ba. No measured shift was compared for Bi.", "limits": "There is no silicon channel, gate metal or fixed charge, and the layer was put at the interface by hand. The potentials have no explicit long-range electrostatics. PET-MAD's energies favour large dipoles more than r²SCAN's do, so it probably exaggerates differences between layers. The slab's free faces can set its gap. The melt's height is fixed by an assumed volume for each oxide, which the added thickness mostly repeats.", "note": "This is one small glass. Its step scatters from glass to glass by 0.6 to 1.2 V, depending on the layer, so only the mean of many is a prediction. A state's shares are as the DFT code divides it among the atoms, and another division would give other shares.", "zero_of_the_shifts": "The blank only adds HfO₂ to HfO₂, which should shift nothing, yet its vacuum step lies 0.26 ± 0.05 V from that of the stack with no layer, for an unknown cause. So the zero of these shifts is unsure by about that much, and those from the blank were mostly more negative than the measured ones.", "threshold_shift_of_all_cells_V": {"mean": -1.156, "standard_error": 0.077, "cells": 127, "mean_from_the_stack_with_no_layer": -0.893}, "r2SCAN": {"vacuum_step_hafnia_less_silica_eV": -0.842, "slab_gap_eV": 0.447, "highest_filled_state_shares": {"Si": 0.02, "O": 0.92, "Hf": 0.01, "Bi": 0.01, "Ba": 0.04}, "lowest_empty_state_shares": {"Si": 0.02, "O": 0.35, "Hf": 0.0, "Bi": 0.63, "Ba": 0.0}, "threshold_shift_V": -0.851, "largest_force_left_eV_per_angstrom": 0.077, "dopants": {"Ba": {"effective_coordination_number": 5.29, "oxygen_bond_angstrom": 2.649, "share_of_its_oxygens_on_Si": 0.61, "share_of_its_oxygens_on_Hf": 0.56}, "Bi": {"effective_coordination_number": 3.01, "oxygen_bond_angstrom": 2.115, "share_of_its_oxygens_on_Si": 0.77, "share_of_its_oxygens_on_Hf": 0.23}}, "Si_O_Si_bridges": 39, "oxygens_on_one_Si": 18, "O_O_bonds": 0}, "structure_from_the_learned_potentials": {"cell_angstrom": [10.5, 10.5, 30.0], "elements": "Si O O O O O Si O O O O O Si Si O Si O O O Si O O O Si O Si Si Si O O Si Si O Si Si Si O O O Si Si O Si O O Si O O O O O Si O Si O O O O Si O Si O Si O O O O O O O O O O O O O O O Hf Hf O O O O O Hf Hf Hf Hf O O O O O O O Hf O Hf Hf O Hf O Hf Hf O O O O O Hf O O O O O O Hf O O O Hf O O Hf Hf O Hf O O Hf O Hf Hf O Hf O O O O O O Hf Hf O O O Bi O O Bi O Ba Ba Bi O Ba O Bi O Ba O", "tags": "110111110011111110000100100001110110001000001000001010101010001011100111111222121221212111212211212222212221112112122112121111122212212211122211111111111111111111", "positions_angstrom": [[8.56, 0.91, 13.199], [1.497, 6.401, 12.425], [5.498, 1.942, 7.901], [5.628, 8.432, 12.026], [7.639, 2.185, 12.732], [3.701, 7.724, 10.133], [3.698, 6.187, 9.6], [4.0, 2.376, 14.83], [8.62, 5.064, 6.801], [3.021, 6.167, 8.107], [2.414, 1.068, 12.156], [6.539, 3.722, 10.903], [4.904, 8.721, 10.615], [6.241, 2.826, 12.239], [5.725, 3.834, 13.396], [5.738, 7.008, 12.79], [5.258, 5.78, 9.769], [2.45, 4.68, 5.898], [6.457, 4.384, 8.13], [3.416, 8.642, 6.362], [3.221, 0.674, 7.541], [7.924, 5.717, 9.535], [1.993, 8.897, 7.158], [6.089, 3.212, 7.078], [2.741, 8.947, 17.133], [8.752, 9.887, 7.423], [2.376, 6.126, 6.592], [6.188, 8.374, 7.913], [5.011, 3.895, 6.075], [3.644, 1.915, 9.981], [2.916, 5.569, 12.285], [3.797, 1.063, 11.355], [9.232, 0.253, 6.124], [6.626, 5.297, 10.516], [1.254, 3.665, 17.185], [0.744, 7.982, 7.684], [3.233, 3.182, 7.894], [9.786, 8.64, 7.596], [0.913, 7.581, 9.279], [7.53, 5.58, 7.917], [8.826, 3.444, 6.702], [0.48, 1.343, 7.741], [0.002, 1.269, 6.181], [3.533, 9.895, 5.332], [2.889, 5.248, 10.661], [3.462, 3.5, 6.294], [7.404, 2.807, 6.231], [4.726, 8.61, 7.295], [8.807, 0.345, 8.742], [3.287, 2.171, 5.387], [4.251, 6.396, 12.613], [3.953, 1.818, 8.442], [10.143, 1.439, 13.188], [2.821, 0.724, 5.934], [3.045, 4.302, 13.287], [9.991, 2.781, 5.774], [5.122, 1.68, 12.058], [9.069, 2.975, 8.244], [2.753, 8.811, 15.445], [6.768, 6.92, 7.495], [9.789, 1.638, 8.801], [0.836, 6.633, 6.754], [4.314, 3.815, 14.292], [7.237, 9.408, 7.249], [4.175, 10.121, 10.738], [10.334, 1.827, 10.29], [8.068, 0.585, 14.726], [3.229, 7.18, 5.681], [1.272, 0.677, 5.42], [6.818, 6.137, 11.896], [1.229, 9.01, 14.943], [6.089, 8.651, 9.492], [0.971, 5.372, 20.671], [8.961, 5.46, 21.017], [8.953, 1.888, 21.032], [10.097, 5.402, 24.619], [2.04, 5.408, 24.658], [7.608, 3.66, 22.85], [2.321, 1.855, 19.237], [0.892, 0.152, 24.239], [9.13, 0.21, 18.937], [10.134, 3.652, 22.662], [2.041, 8.901, 24.658], [1.312, 7.222, 18.911], [4.842, 5.414, 24.6], [10.405, 0.081, 20.537], [3.472, 8.906, 23.124], [10.149, 3.669, 20.532], [2.409, 5.458, 19.238], [4.075, 8.909, 20.813], [4.843, 1.913, 24.602], [1.142, 8.878, 20.785], [10.134, 7.154, 22.662], [4.883, 7.158, 22.642], [0.936, 1.946, 20.714], [6.659, 10.322, 19.455], [8.725, 5.41, 23.146], [3.715, 5.435, 21.034], [8.724, 1.91, 23.146], [0.892, 7.154, 24.241], [7.61, 7.162, 22.851], [6.133, 0.162, 24.234], [4.842, 8.911, 24.598], [2.528, 8.925, 19.094], [0.894, 3.653, 24.241], [2.354, 0.154, 22.84], [4.882, 3.657, 22.646], [3.555, 3.645, 19.118], [9.189, 7.125, 18.907], [6.111, 5.161, 20.14], [6.134, 3.661, 24.233], [6.149, 2.132, 20.376], [6.714, 7.537, 19.467], [7.282, 5.411, 24.663], [3.672, 1.874, 21.025], [2.356, 3.657, 22.844], [10.097, 8.91, 24.618], [8.048, 8.939, 18.571], [7.098, 2.064, 17.432], [2.044, 1.903, 24.658], [6.756, 9.14, 16.906], [6.134, 7.161, 24.231], [7.381, 5.605, 17.186], [3.762, 9.898, 14.88], [5.093, 7.024, 20.474], [7.792, 5.634, 19.06], [4.732, 4.788, 15.508], [3.474, 1.906, 23.126], [7.285, 1.913, 24.668], [7.606, 0.163, 22.852], [4.87, 3.652, 20.579], [7.282, 8.913, 24.664], [3.472, 5.409, 23.126], [5.061, 0.296, 20.507], [2.354, 7.157, 22.839], [8.724, 8.912, 23.145], [9.049, 8.902, 20.935], [0.882, 3.617, 18.83], [2.126, 2.274, 17.197], [4.881, 0.16, 22.645], [10.102, 1.903, 24.615], [10.132, 0.15, 22.659], [10.41, 7.213, 20.538], [7.767, 1.72, 19.187], [0.07, 3.761, 16.138], [6.203, 7.132, 14.319], [8.688, 10.17, 12.177], [0.341, 0.259, 11.568], [2.117, 5.061, 17.248], [8.64, 3.685, 19.122], [8.066, 8.982, 15.284], [3.821, 0.344, 18.963], [1.723, 1.237, 14.792], [7.97, 3.589, 15.719], [5.052, 6.709, 16.155], [3.825, 6.999, 18.97], [5.042, 0.745, 16.55], [3.188, 7.236, 15.252], [0.061, 7.105, 11.097], [1.312, 0.087, 18.997], [0.489, 6.923, 16.349], [9.313, 8.83, 16.93]]}, "structure_after_r2SCAN": {"cell_angstrom": [10.5, 10.5, 30.0], "elements": "Si O O O O O Si O O O O O Si Si O Si O O O Si O O O Si O Si Si Si O O Si Si O Si Si Si O O O Si Si O Si O O Si O O O O O Si O Si O O O O Si O Si O Si O O O O O O O O O O O O O O O Hf Hf O O O O O Hf Hf Hf Hf O O O O O O O Hf O Hf Hf O Hf O Hf Hf O O O O O Hf O O O O O O Hf O O O Hf O O Hf Hf O Hf O O Hf O Hf Hf O Hf O O O O O O Hf Hf O O O Bi O O Bi O Ba Ba Bi O Ba O Bi O Ba O", "tags": "110111110011111110000100100001110110001000001000001010101010001011100111111222121221212111212211212222212221112112122112121111122212212211122211111111111111111111", "positions_angstrom": [[8.55, 0.962, 13.122], [1.464, 6.432, 12.387], [5.498, 1.942, 7.901], [5.598, 8.415, 12.015], [7.631, 2.239, 12.658], [3.666, 7.716, 10.131], [3.678, 6.177, 9.6], [3.909, 2.362, 14.751], [8.62, 5.064, 6.801], [3.021, 6.167, 8.107], [2.397, 1.11, 12.146], [6.486, 3.721, 10.858], [4.872, 8.709, 10.608], [6.202, 2.829, 12.193], [5.634, 3.818, 13.341], [5.693, 6.985, 12.774], [5.242, 5.793, 9.753], [2.45, 4.68, 5.898], [6.457, 4.384, 8.13], [3.416, 8.642, 6.362], [3.221, 0.674, 7.541], [7.902, 5.726, 9.534], [1.993, 8.897, 7.158], [6.089, 3.212, 7.078], [2.384, 9.086, 16.881], [8.752, 9.887, 7.423], [2.376, 6.126, 6.592], [6.188, 8.374, 7.913], [5.011, 3.895, 6.075], [3.651, 1.905, 9.979], [2.868, 5.566, 12.254], [3.789, 1.051, 11.349], [9.232, 0.253, 6.124], [6.602, 5.3, 10.501], [1.002, 3.893, 17.028], [0.744, 7.982, 7.684], [3.233, 3.182, 7.894], [9.786, 8.64, 7.596], [0.9, 7.592, 9.287], [7.53, 5.58, 7.917], [8.826, 3.444, 6.702], [0.48, 1.343, 7.741], [0.002, 1.269, 6.181], [3.533, 9.895, 5.332], [2.862, 5.231, 10.64], [3.462, 3.5, 6.294], [7.404, 2.807, 6.231], [4.726, 8.61, 7.295], [8.807, 0.345, 8.742], [3.287, 2.171, 5.387], [4.217, 6.374, 12.565], [3.953, 1.818, 8.442], [10.129, 1.519, 13.129], [2.821, 0.724, 5.934], [2.952, 4.305, 13.258], [9.991, 2.781, 5.774], [5.141, 1.628, 12.023], [9.069, 2.975, 8.244], [2.581, 8.83, 15.203], [6.768, 6.92, 7.495], [9.789, 1.638, 8.801], [0.836, 6.633, 6.754], [4.222, 3.813, 14.251], [7.237, 9.408, 7.249], [4.108, 10.094, 10.743], [10.368, 1.836, 10.275], [8.02, 0.613, 14.62], [3.229, 7.18, 5.681], [1.272, 0.677, 5.42], [6.794, 6.117, 11.897], [1.097, 9.012, 14.543], [6.063, 8.654, 9.491], [0.732, 5.566, 20.521], [8.718, 5.657, 20.84], [8.723, 2.079, 20.851], [9.872, 5.603, 24.442], [1.814, 5.608, 24.481], [7.383, 3.86, 22.673], [2.086, 2.059, 19.064], [0.666, 0.353, 24.062], [8.888, 0.407, 18.771], [9.909, 3.852, 22.485], [1.816, 9.102, 24.481], [1.065, 7.406, 18.745], [4.616, 5.614, 24.423], [10.168, 0.297, 20.357], [3.247, 9.107, 22.947], [9.905, 3.866, 20.361], [2.169, 5.661, 19.087], [3.823, 9.108, 20.627], [4.618, 2.114, 24.425], [0.903, 9.087, 20.578], [9.908, 7.354, 22.485], [4.657, 7.359, 22.464], [0.708, 2.156, 20.533], [6.402, 10.505, 19.255], [8.5, 5.61, 22.969], [3.47, 5.644, 20.85], [8.499, 2.11, 22.969], [0.667, 7.355, 24.064], [7.385, 7.362, 22.674], [5.908, 0.362, 24.057], [4.616, 9.112, 24.421], [2.257, 9.124, 18.887], [0.668, 3.854, 24.064], [2.128, 0.354, 22.663], [4.656, 3.858, 22.468], [3.304, 3.845, 18.958], [8.95, 7.286, 18.74], [5.85, 5.356, 19.966], [5.909, 3.861, 24.056], [5.888, 2.324, 20.158], [6.486, 7.727, 19.336], [7.056, 5.612, 24.486], [3.429, 2.06, 20.838], [2.131, 3.858, 22.666], [9.872, 9.11, 24.441], [7.839, 9.111, 18.45], [6.877, 2.193, 17.238], [1.818, 2.104, 24.481], [6.57, 9.163, 16.742], [5.909, 7.362, 24.053], [7.087, 5.783, 17.052], [3.625, 9.917, 14.702], [4.839, 7.229, 20.3], [7.542, 5.814, 18.926], [4.643, 4.796, 15.45], [3.248, 2.107, 22.949], [7.059, 2.114, 24.491], [7.381, 0.364, 22.675], [4.624, 3.846, 20.408], [7.056, 9.113, 24.487], [3.247, 5.609, 22.949], [4.808, 0.486, 20.32], [2.128, 7.357, 22.662], [8.499, 9.113, 22.968], [8.808, 9.098, 20.732], [0.633, 3.842, 18.666], [1.855, 2.498, 17.031], [4.656, 0.36, 22.468], [9.876, 2.104, 24.438], [9.907, 0.35, 22.482], [10.173, 7.402, 20.367], [7.524, 1.913, 19.009], [-0.205, 4.04, 16.013], [6.132, 7.103, 14.305], [8.732, 10.222, 12.099], [0.381, 0.313, 11.581], [1.908, 5.257, 17.087], [8.384, 3.874, 18.956], [7.928, 9.03, 15.163], [3.572, 0.522, 18.764], [1.617, 1.264, 14.804], [7.702, 3.789, 15.578], [4.898, 6.742, 16.109], [3.588, 7.204, 18.777], [4.92, 0.716, 16.444], [3.042, 7.266, 15.108], [0.134, 7.413, 11.185], [1.064, 0.3, 18.798], [0.279, 7.068, 16.19], [9.151, 9.027, 16.814]]}, "run_times": ["melt and quench of 2 cells with the learned potential PET-MAD, 64 runs (162 atoms): 2,281 to 5,493 s each on 4 vCPUs (AMD EPYC, Intel Xeon).", "r²SCAN relaxation, 128 runs (162 atoms): 98 to 1,058 s each on 16 vCPUs (AMD EPYC, Intel Xeon).", "HSE06 single point, 4 runs (162 atoms): 398 to 1,083 s each on 16 vCPUs (AMD EPYC, Intel Xeon)."]}